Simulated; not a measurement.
{"formula": "Nb2VSi6", "space_group": "C222", "property": "Bader charges", "method": {"name": "r²SCAN, with Bader's analysis of the density", "program": "our DFT code", "known_error": "In our tests on over 100 crystals, our DFT code's and VASP's mean charges of an element differed by 0.01 e in the median, and by about 0.3 e at most, in perchlorates, where our DFT code's match a calculation with all the electrons."}, "notes": ["A Bader charge is not an oxidation state: in a salt it's usually smaller, and in an alloy it also counts how the atoms share the space.", "Our own script averages the atoms' charges, and gives any maximum of the density on a bond between two like atoms of a non-metal or metalloid to those atoms.", "Electrons between the atoms, as in an electride, count as an atom's unless the density has a maximum there."], "values": {"mean_charges_e": {"Nb": 0.88, "V": 0.93, "Si": -0.45}, "mean_basin_volumes_Å3": {"Nb": 13.4, "V": 10.2, "Si": 14.7}}, "structure": {"cell": {"a": 4.691, "b": 8.229, "c": 6.496}, "sites": [["Nb", "4k", 0.25, 0.25, 0.6654], ["V", "2a", 0, 0, 0], ["Si", "4g", 0, 0.3422, 0], ["Si", "8l", 0.2434, 0.4227, 0.3269]], "relaxed_in": "r²SCAN", "starting_structure": "a calculated one from the Alexandria database"}, "ground_state": {"method": "r²SCAN", "program": "our DFT code", "energy_above_hull_meV_per_atom": 25, "magnetic_order": "none"}, "run_times": {"this_property": ["Our DFT code, r²SCAN single point with Bader charges (9 atoms, 756 k-points): 42 s on 4 vCPUs (AMD EPYC)."]}}